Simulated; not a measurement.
{"formula": "Sc5Si3", "space_group": "P6_3/mcm", "property": "a calculation that gave no result", "of": {"calculation": "a core-hole calculation", "settings": {"element": "Sc", "functional": "hse06"}}, "method": {"name": "a core-hole calculation in HSE06, for the crystal as relaxed in r²SCAN", "program": "dft"}, "caution": "The crystal's structure or ground state is in some doubt; see the notes after the results.", "structure": {"cell": {"a": 7.889, "c": 5.833}, "sites": [["Sc", "4d", "1/3", "2/3", 0], ["Sc", "6g", 0.2421, 0, 0.25], ["Si", "6g", 0.6058, 0, 0.25]], "relaxed_in": "r²SCAN", "starting_structure": "a calculated one from the Materials Project"}, "ground_state": {"method": "r²SCAN", "program": "dft", "energy_above_hull_meV_per_atom": 0, "magnetic_order": "none"}, "notes_on_the_results": {"notes": ["The DFT code gave no binding energy, since with the hole the supercell's moments or occupations changed by more than it allows for a hole.", "The remaining notes are on the crystal's structure and ground state.", "Learned potentials relaxed some other structures of this formula and put them higher, and DFT didn't calculate them, so one may still be lower."]}, "run_times": {"this_calculation": ["HSE06 single point (16 atoms, 96 k-points): 6.2 min on 16 vCPUs (AMD EPYC).", "HSE06 ΔSCF core-level binding energy from a ground state and a spin-polarised core-hole run, with its final state rejected (64 atoms, 24 k-points): 1.8 h on 32 vCPUs (Intel Xeon).", "Together these used 58 vCPU-hours."]}}